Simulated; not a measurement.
{"formula": "LaPd2Ga2", "space_group": "P4/nmm", "property": "phonon-limited electrical resistivity", "method": {"name": "An attempt at harmonic phonons and their coupling to the electrons by linear response in r²SCAN, without spin–orbit coupling, and then at the Boltzmann equation, whose result our own script scales to the converged plasma energy", "program": "dft", "known_error": "In our tests, several metals that have been made had an imaginary phonon in PBEsol, and of the 48 that didn't, three had one in r²SCAN."}, "notes": ["The DFT code relaxed the crystal again in r²SCAN, where its volume is the same. Linear response gave its harmonic phonons and their coupling to the electrons, on a mesh that stands for a supercell 16 Å wide. The electrons' smearing of 0.4 eV, with which the phonons were calculated, can hide a weak charge-density wave. For the sums over the Fermi surface, the phonons and their coupling were interpolated onto a much denser mesh.", "Spin fluctuations are left out, and if they are strong here they would add to the resistivity."], "caution": "Some of these results are doubtful; see the notes after them.", "values": {"resistivity_300K_microohm_cm": null}, "structure": {"origin_choice": 2, "cell": {"a": 4.426, "c": 10.01}, "sites": [["La", "2c", 0.25, 0.25, 0.2508], ["Pd", "2a", 0.75, 0.25, 0], ["Pd", "2c", 0.25, 0.25, 0.6284], ["Ga", "2b", 0.75, 0.25, 0.5], ["Ga", "2c", 0.25, 0.25, 0.8779]], "relaxed_in": "r²SCAN", "starting_structure": "a calculated one from the Materials Project"}, "ground_state": {"method": "r²SCAN", "program": "dft", "energy_above_hull_meV_per_atom": 0, "magnetic_order": "none"}, "notes_on_the_results": {"notes": ["No value is given. Its phonons are real at the calculated wavevectors but come out imaginary between them, as they do in a crystal that is nearly unstable, or on a mesh that is too coarse. There were 2 runs, in which the phonons' mesh, the k-points and the Fermi surface's mesh stood for supercells of the following widths. At 13, 38 and 100 Å, some phonons came out imaginary between the calculated wavevectors, and λ was 0.97. At 16, 32 and 96 Å, some phonons came out imaginary between the calculated wavevectors, and λ was 1.09. No larger mesh was tried, by our limits on a calculation's memory and time.", "The run's numbers follow all the same. They may be far off.", "By the Boltzmann equation, phonons give a perfect crystal 62.4 μΩ cm at 300 K, as the inverse of its mean conductivity. It is 49.5 in the plane of a and b, and 131 along c.", "Carriers, in r²SCAN: a plasma energy of 4.42 eV, 0.67 states per eV per atom at the Fermi level, and a root mean square speed of 0.47 × 10⁶ m/s. The plasma energy is a root mean square over directions. It is 5.01 in the plane of a and b, and 2.89 along c.", "Scattering: λ = 1.09, and λ_tr = 1.11 with each collision counted by how much it turns the current. Half of λ_tr comes from phonons under 6.7 meV. The lifetime, by Drude's formula, is 4.01 fs.", "In μΩ cm, the resistivity is 1207 λ_tr over the square of the plasma energy in eV, times 0.99 for how fully 300 K excites the phonons, and times 0.92 for the rest: the current favours the states that scatter least, and the bands change within kT of the Fermi level. With only the temperature and the phonons' excitation changed, as in Ziman's formula, it rises by 0.342% per K at 300 K, and falls to 14 μΩ cm at 77 K, where that formula errs high. Half of the resistivity at 77 K comes from phonons under 5.9 meV.", "The mean free path, weighted by the current, is 2.54 nm. That is so short that a real crystal's resistivity would begin to saturate, below this value. A square wire 8 nm wide along a, the best of three directions at right angles, would have 60.2 μΩ cm, if its walls scatter every electron diffusely. Wires in other directions may differ: in our two tests on cubic metals, they gave up to 7% more in NiAl, and about twice as much in ReO₃.", "By Drude's formula, the resistivity is scaled from the plasma energy on the Fermi surface's mesh to the converged one. The mean free path isn't scaled, and its change with the mesh isn't given. With an eighth of the points on the mesh for the Fermi surface, the resistivity comes out 6% lower, and changes by up to 6% along single directions, and the wire's differs by 6%. That is usually mostly the coarser mesh's own error, and no error bar. The full mesh's density of states is within 3% of the converged one. These numbers are from the run at 16, 32 and 96 Å. At q = (0, 0, 0.5), q = (0.5, 0, 0.5) and q = (0.5, 0.5, 0.5) in the reciprocal axes of the cell that is given, where a distortion would double the primitive cell, the phonons are merely interpolated, so an instability there could be missed. The usual correction of the interpolated phonons, from the Fermi surface's mesh, couldn't be had, so they are interpolated plainly, which can put λ a fifth or more off.", "The remaining notes are on the crystal's structure and ground state.", "Learned potentials relaxed some other structures of this formula and put them higher, and DFT didn't calculate them, so one may still be lower."]}, "run_times": {"this_property": ["r²SCAN single point, 2 runs (10 atoms): 9 s (75 k-points) and 25 s (432 k-points) on 4 vCPUs (AMD EPYC).", "r²SCAN relaxation (10 atoms, 196 k-points, 2 steps): 19 s on 4 vCPUs (AMD EPYC).", "r²SCAN DFPT electron–phonon coupling with its ground state, Boltzmann resistivity and Eliashberg equations, 2 runs (10 atoms): 29 min (216 k-points, 8-point q-mesh, 4,096-point fine k- and q-mesh) and 41 min (128 k-points, 16-point q-mesh, 3,456-point fine k- and q-mesh) on 60 vCPUs (AMD EPYC).", "Together these used 70 vCPU-hours."]}}